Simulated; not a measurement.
{"formula": "GdYO2Cl2", "space_group": "P4mm", "property": "effective masses", "method": {"name": "r²SCAN without spin–orbit coupling or phonons, as the bare bands' conductivity masses, averaged over each edge's carriers at 300 K", "program": "The DFT code and BoltzTraP2 26.3.1"}, "notes": ["A carrier's mass is the harmonic mean over directions.", "The distance to the next band is the least at one k-point, among the states within 0.1 eV of the edge.", "Spin–orbit coupling on its heavy atoms can change the masses markedly.", "The moments are held in their order, which a real crystal may have lost at 300 K. Another order, even of nearly the same energy, can halve or double a heavy mass.", "Values are capped at 50 mₑ. A heavier mass is only rough, and the interpolation's noise can make it far too light.", "The remaining notes are on the crystal's structure and ground state.", "The gap in r²SCAN is typically 20 to 30% too narrow, by our tests.", "r²SCAN can choose the wrong magnetic order, or give one to a crystal that really has none."], "caution": "Some of these results are doubtful; see the notes after them.", "structure": {"cell": {"a": 3.913, "c": 6.735}, "sites": [["Gd", "1a", 0, 0, 0], ["Y", "1b", 0.5, 0.5, 0.3363], ["O", "2c", 0.5, 0, 0.1728], ["Cl", "1a", 0, 0, 0.5397], ["Cl", "1b", 0.5, 0.5, 0.8002]], "relaxed_in": "r²SCAN", "starting_structure": "a calculated one from the Open Quantum Materials Database"}, "values": {"electron_mass_mₑ": "over 50", "electron_masses_by_direction_mₑ": {"in the ab plane": "over 50", "along c": "over 50"}, "electron_density_of_states_mass_mₑ": 38, "effective_density_of_conduction_states_at_300_K_per_cm3": 5.8e+21, "distance_to_the_next_conduction_band_of_its_spin_eV": 0.0, "hole_mass_mₑ": 1.9, "hole_masses_by_direction_mₑ": {"in the ab plane": 1.5, "along c": 4.2}, "hole_density_of_states_mass_mₑ": 6.3, "effective_density_of_valence_states_at_300_K_per_cm3": 3.9e+20, "distance_to_the_next_valence_band_of_its_spin_eV": 0.0}, "ground_state": {"method": "r²SCAN", "program": "dft", "energy_above_hull_meV_per_atom": 10, "magnetic_order": "antiferromagnetic"}, "notes_on_the_results": {"notes": ["Electrons: 91 mₑ in the ab plane and 120 along c, with a harmonic mean of 98. Their density-of-states mass, with all bands and valleys, is 37.6 mₑ. At the edge's own wavevector, the next band of its spin lies 0.03 eV higher. Among the states within 0.1 eV of the edge, that vertical distance falls to zero.", "Two bands of one spin meet at the valence top, to within 5 meV.", "The conduction bottom is probably gadolinium's empty 4f level, as it chiefly was in 161 of the 162 similar crystals with such heavy electrons whose edges we analysed. The electrons' masses then depend strongly on where that level falls, and in one repeat a second code's was nearly three times as heavy.", "The magnetic cell is twice as large as the crystal's primitive cell. That folds the bands, so the next band can be the same one, brought from another wavevector."], "on_the_method": {"known_error": "We have no test on magnets or on bands as narrow as its electrons', whose masses depend strongly on the functional, and whose real carriers often hop as small polarons."}}, "run_times": {"this_property": ["r²SCAN single point with band energies, 6 runs (12 atoms, 192 k-points, spin-polarised): from 21 s (bands at 39 k-points) to 61 s (bands at 320 k-points) on 16 vCPUs (Intel Xeon), summing to 4.2 min.", "BoltzTraP2, band interpolation and Boltzmann transport (12 atoms, 26 bands, 545 irreducible k-points): 31 s on 4 vCPUs (AMD EPYC).", "Together these used 68 vCPU-minutes."]}}